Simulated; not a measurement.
{"formula": "BiVO4", "space_group": "I4_1/a", "property": "barrier to an ion's migration", "of": {"ion": "Bi", "charge": 3, "mechanism": "vacancy", "path": "the easiest that leads in all three directions"}, "method": {"name": "r²SCAN in a supercell, on paths from nudged elastic bands in the learned potential PET-MAD", "program": "The DFT code, with UPET 0.3.1 and ASE 3.30 for the paths"}, "notes": ["The barrier is the least energy, above the lowest form of one isolated vacancy, at which the hops that were found join into one network in three directions. The energy to make the vacancy, its binding to other defects, and zero-point motion are left out.", "The supercell has 72 atoms and repeats every 10.0 Å, with the crystal's lattice held. The vacancy is made by removing Bi³⁺, against a uniform background charge, so no polaron goes with it. A real vacancy may take a lower charge than that.", "The potential's own values and the size corrections come from structures that the learned potential PET-MAD relaxed and DFT didn't. The potential was trained on r²SCAN, and has no notion of charge.", "Each energy has its own size correction, for the strain between the defect and its periodic copies, which the potential finds in a cell of 288 atoms. By a sum over point charges, the charge's interaction with its copies makes the barrier too high by about 2.7 eV divided by the static permittivity, which wasn't calculated.", "The search follows a limited number of forms and hops, and can miss a lower path.", "Fixed settings of the search for hops, unless a run says otherwise: BFGS relaxes the defect's forms to 0.015 eV/Å or for 150 steps, whichever comes first. A band starts with 5 to 9 images between its ends, and has springs of 1 eV/Å² and the improved tangent. FIRE moves it to 0.3 eV/Å or for 25 steps, and then, with its top image climbing and looser limits for the others, to 0.04 eV/Å or for 80 steps. A band that passes a resting place is split there. A top image that hasn't settled is then moved on its own, by BFGS. A hop is given up if its ends relax to other places, if over 0.12 eV/Å is left on its top image, or if an atom jumps over 2.2 Å between images. In a larger cell BFGS relaxes each form and saddle to 0.01 eV/Å or for 110 steps, with a saddle kept from moving along its band. Any band still running 120 minutes into the search is stopped, and so is any relaxation at 180 minutes.", "Fixed settings of DFT's correction of a hop: it takes up to 10 quasi-Newton steps, which start from the potential's force constants and move no atom over 0.2 Å. They end once the next is predicted to change the energy by under 0.02 eV, or 0.06 after the last that is allowed, and that change is added. A saddle whose first forces reach 0.15 eV/Å (rms) is also tested by a step off it, if any step is left.", "The values leave out spin–orbit coupling.", "The remaining notes are on the crystal's structure and ground state.", "With spin–orbit coupling a gap in r²SCAN is usually too narrow, so it needn't be nearer the real one than the gap without."], "structure": {"origin_choice": 2, "cell": {"a": 5.121, "c": 11.621}, "sites": [["Bi", "4a", 0, 0.25, 0.125], ["V", "4b", 0, 0.25, 0.625], ["O", "16f", 0.1391, 0.0011, 0.7037]], "relaxed_in": "r²SCAN", "starting_structure": "a calculated one from the Materials Project"}, "values": {"barrier_in_all_three_directions_eV": 2.67, "hops_calculated_in_DFT": [{"between": "two Bi sites", "length_Å": 3.87, "direction": "along ⟨021⟩", "saddle_above_the_lowest_form_eV": 2.63}, {"between": "two Bi sites", "length_Å": 3.87, "direction": "along ⟨201⟩", "saddle_above_the_lowest_form_eV": 2.67}], "neighbours_of_the_moving_ion": {"at_the_limiting_saddle": "4 O at 2.12 to 2.31 Å", "nearest_other_atom_there": "O at 2.96 Å", "nearest_O_there_had_they_not_moved": "1.50 to 2.45 Å", "nearest_O_when_it_is_on_its_lattice_site": "8 at 2.43 to 2.47 Å"}, "size_correction_in_the_barrier_eV": -0.16, "by_the_learned_potential_alone": {"barrier_in_all_three_directions_eV": 2.34, "energies_along_the_limiting_hop_without_size_correction_eV": [0.0, 0.28, 0.82, 1.59, 2.5, 1.6, 0.85, 0.31, 0.01], "limiting_hop_bows_by_Å": 0.2}}, "ground_state": {"method": "r²SCAN", "program": "dft", "energy_above_hull_meV_per_atom": 0, "magnetic_order": "none"}, "notes_on_the_results": {"notes": ["On the potential's vacancy and saddle, r²SCAN found forces of 0.17 eV/Å (rms). Relaxing them in r²SCAN moved atoms by up to 0.10 Å. That took 1 step for the vacancy and 1 step for the saddle.", "The easiest path, which crosses the crystal along a, or along a like direction in a separate row, takes 2.63 eV, by a calculation that rests partly on structures which only the potential relaxed.", "In the supercell the potential has 2.19 eV for the saddle that limits its own easiest path, and on the same structures, with no atom moved, a second potential, PET-OMat, has 2.43 eV.", "The remaining notes are on the crystal's structure and ground state.", "The crystal's relaxation began in space group C2/c with 12 atoms in the primitive cell, and ended within 0.03 Å of the higher symmetry of space group I4_1/a.", "Without spin–orbit coupling, a wide gap in r²SCAN of an oxide of Bi is typically within about 10% of the measured edge of absorption."]}, "run_times": {"this_property": ["The learned potential PET-MAD, relaxations and nudged elastic bands for a vacancy's hops (71 atoms, at least 4 paths, minima and saddles relaxed again with 287 atoms): 5.2 min on 16 vCPUs (AMD EPYC).", "The learned potential PET-MAD, finite-difference Hessian to precondition DFT's steps, 3 runs (71 atoms): 63 to 67 s each on 4 vCPUs (AMD EPYC), summing to 3.2 min.", "r²SCAN single point, 8 runs (71 atoms, 1 k-point, charged cell): 16 to 23 s each on 4 vCPUs (AMD EPYC), summing to 2.7 min.", "Together these used 1.8 vCPU-hours."]}}